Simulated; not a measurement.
{"formula": "GeN4H10F6", "space_group": "P2_1/c", "property": "relaxed structure and formation energy", "method": {"name": "r²SCAN+rVV10", "program": "dft", "known_error": "On molecular and organic crystals with hydrogen in our tests, none with a Hubbard U, it put 14 formation energies 0.1 eV per atom below their measured enthalpies, and made volumes 5% too small, on average. Its competing phases and elements may have used any of our builds. Put on one zero, their energies agreed within 0.13 meV per atom in nine of ten, but about one magnetic run in fifty ended in another state."}, "notes": ["A learned potential took the relaxation's first steps, and DFT finished it. No distortion of lower symmetry was looked for, except any that an order of spins or orbitals brings, so the crystal may be unstable against one.", "The hull is built from a list of measured and predicted phases of these elements, in the same method. Most of those were relaxed by a learned potential and then loosely by DFT, which in a few left the potential's cell as it was.", "The formation energy leaves out zero-point energy, which matters with so much hydrogen, and in our tests those of compounds rich in N–H bonds lay 0.06 to 0.19 eV per atom below their measured enthalpies.", "The cohesive energy is relative to free atoms, and not to free molecules.", "A label such as N1 counts that element's sites, in the structure's order.", "Our list of phases has no other structure of this formula, so none was compared.", "In a crystal of molecules, the gap in r²SCAN+rVV10 was typically 35 to 45% narrower than by G₀W₀ in our tests."], "values": {"formation_energy_eV_per_atom": -1.184, "energy_above_hull_meV_per_atom": 128, "cohesive_energy_eV_per_atom": 3.66, "band_gap_eV": 5.69, "gap_is_direct": true, "least_direct_gap_eV": 5.69, "density_g_per_cm3": 2.59, "volume_Å3_per_atom": 7.71, "magnetic_order": "none", "dimensions_of_bonding": 0, "is_polar": false, "nearest_neighbours_Å": {"N–H": 1.02, "Ge–F": 1.79}, "neighbours": {"Ge": "6 F (4 at 1.79 and 2 at 1.83 Å) [GeF₆ octahedron]", "N1": "3 H (2 at 1.03 and 1 at 1.06 Å) and 1 N at 1.44 Å", "N2": "2 H at 1.02 Å (107° apart) and 1 N at 1.44 Å", "H1 and H2": "1 N at 1.03 Å, facing 1 F at 1.87 to 1.89 Å (N–H···F 168 to 175°)", "H3 and H5": "1 N at 1.02 Å, facing 1 F at 2.11 to 2.15 Å (N–H···F 150 to 166°)", "H4": "1 N at 1.06 Å, facing 1 N at 1.77 Å (N–H···N 169°)", "F1, F2 and F3": "1 Ge at 1.79 to 1.83 Å"}, "lowest_mixture_of_other_formulas": [{"formula": "NH4Ge(NH3)F5", "space_group": "Pc", "share_of_atoms": 0.476, "formation_energy_eV_per_atom": -1.487, "structure_is_by_analogy": true}, {"formula": "(NH4)2GeF6", "space_group": "P6_3mc", "share_of_atoms": 0.27, "formation_energy_eV_per_atom": -1.548, "structure_is_by_analogy": true}, {"formula": "NH4F", "space_group": "P-43m", "share_of_atoms": 0.191, "formation_energy_eV_per_atom": -0.962, "structure_is_from": "our own calculations"}, {"formula": "N2", "space_group": "P4_2/mnm", "share_of_atoms": 0.064, "formation_energy_eV_per_atom": -0.047, "structure_is_from": "the Materials Project"}], "energy_above_that_mixture_meV_per_atom": 128}, "measured": ["Measured on (N2H4)2H2GeF6 (phase not stated): density 2.406 g/cm³ (298 K, monoclinic).", "Measured on (N2H5)2GeF6 (monoclinic): density 2.406 g/cm³ (298 K, specific gravity relative to water at 25 C).", "Measured on (N2H5)2GeF6 (monoclinic): density 2.406 g/cm³."], "structure": {"cell": {"a": 5.869, "b": 5.096, "c": 11.541, "beta": 110.27}, "sites": [["Ge", "2a", 0, 0, 0], ["N", "4e", 0.3108, 0.0994, 0.7779], ["N", "4e", 0.4102, 0.1618, 0.3419], ["H", "4e", 0.1563, 0.1427, 0.7048], ["H", "4e", 0.2672, 0.5348, 0.3332], ["H", "4e", 0.2776, 0.0798, 0.3683], ["H", "4e", 0.4344, 0.0143, 0.7405], ["H", "4e", 0.4546, 0.7171, 0.0792], ["F", "4e", 0.0787, 0.6953, 0.6376], ["F", "4e", 0.1234, 0.7487, 0.4232], ["F", "4e", 0.2934, 0.152, 0.0565]], "relaxed_in": "r²SCAN+rVV10", "before_relaxation": {"source": "a calculated one from the Materials Project", "space_group": "P2_1/c", "cell": {"a": 6.079, "b": 5.35, "c": 11.856, "beta": 109.61}, "sites": [["Ge", "2a", 0, 0, 0], ["N", "4e", 0.3087, 0.1081, 0.7774], ["N", "4e", 0.4077, 0.1657, 0.3412], ["H", "4e", 0.16, 0.1542, 0.7068], ["H", "4e", 0.2638, 0.5222, 0.3308], ["H", "4e", 0.2791, 0.0911, 0.3697], ["H", "4e", 0.4266, 0.0245, 0.74], ["H", "4e", 0.4608, 0.7228, 0.0834], ["F", "4e", 0.0765, 0.7003, 0.6319], ["F", "4e", 0.1187, 0.7337, 0.4176], ["F", "4e", 0.2862, 0.146, 0.0566]]}}, "notes_on_the_results": {"notes": ["The strongest bonds, judged by their lengths, form separate GeF₆ and N₂H₅ groups, and the shortest contact between those is N–H at 1.77 Å. That joins two of one kind of part, and not parts of different kinds. Between atoms other than H it is N–F at 2.68 Å.", "The formation energy is relative to diamond Ge, N₂ molecules, H₂ molecules and F₂ molecules.", "The NH₄F in the mixture lies 11 meV per atom below a measured form, which is in space group P6_3mc (COD 2107259).", "The relaxed crystal is itself among the listed phases, one from the Materials Project, and the Materials Project or the COD lists a sample in its space group.", "No moments survive from a start with parallel spins.", "The band gap is direct, at Γ."]}, "run_times": {"relaxation_and_ground_state": ["The learned potential PET-MAD, first guess at the structure, which DFT may not use (42 atoms): 15 s on 4 vCPUs (Intel Xeon).", "r²SCAN+rVV10 single point (42 atoms, 32 k-points, spin-polarised): 10 s on 16 vCPUs (AMD EPYC).", "r²SCAN+rVV10 relaxation, 2 runs (42 atoms): 11 s (140 k-points, 2 steps) and 16 s (32 k-points, 11 steps) on 16 vCPUs (AMD EPYC).", "r²SCAN+rVV10 single point with band energies, 2 runs (42 atoms, 32 k-points): 8 s (bands at 5 k-points) and 11 s (bands at 71 k-points) on 16 vCPUs (AMD EPYC).", "Together these used 16 vCPU-minutes."]}}